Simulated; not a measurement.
{"material": "amorphous Tm₀.₉Ba₀.₁O₁.₄₅ on 4H-SiC", "family": "amorphous insulators on GaN and silicon carbide", "design": {"channel": "4H-SiC", "host": "Tm", "guest": "Ba", "share": 0.1, "nitrogen": 0}, "what": "one cell of amorphous Tm₀.₉Ba₀.₁O₁.₄₅", "formula": "Ba4Tm36O58", "method": "Quenched from the melt with the learned potential PET-MAD, which also gave the vibrations, and relaxed with its cell in r²SCAN (our DFT code). The gap with vibrations is from one snapshot, so its difference from the gap at rest is noisy. A gap is at Γ. It passes over one filled level for every 20 anions, and up to as many empty ones that are spread over fewer than ten atoms. The optical permittivity is from r²SCAN in VASP.", "check_against_measurements": {"summary": "Barriers for holes were compared with 18 photoemission values from three groups, mostly of simple oxides on GaN. A change of insulator within one group's values was 0.63 eV off, against 1.03 eV for predicting no change, but among the metal oxides alone it was hardly better than predicting no change. Barriers for electrons failed the same check (1.6 eV off, no better than no change), and oxynitrides, the interface's own dipole and the other properties are unchecked.", "properties": {"barrier for holes": {"bar": "missed, with an error in a change of 0.63 eV, where 0.5 was allowed and predicting no change gives 1.03", "least_change_taken_as_resolved": "0.65 eV"}}, "failed": {"barrier for electrons": "an error in a change of 1.63 eV, against a bar of 0.50 and 1.60 for predicting no change"}}, "known_limit": "Against 12 measured cases on GaN and SiC, ten of this method's conduction edges were within about 0.8 eV, as often high as low. MgO's was about 3 eV too low, and that of an oxide of Al and Ti 1.5 eV too high. So a change in the barrier for electrons between insulators was no better than predicting none. Where our DFT code holds a lanthanide's 4f shell in the core, it uses pslibrary's PAW files with an added f projector. That projector was set by agreement with VASP, so a repeat in VASP isn't wholly independent.", "caveats": ["The learned potential treated Tm as Lu. DFT has Tm with its 4f shell in the core, so the edges leave out any 4f levels.", "By our own rule, a cell is partly crystallised if its cations' strongest Bragg peak is over half a perfect crystal's. Glassy ones have 0.15 to 0.4 of it, and some lie between.", "The hybrid's gaps of these glasses can miss those of real films by about 2 eV either way. Silica's is 9.9 eV against a measured 8.9 (Afanas'ev and Stesmans, 2000), and MgO's barriers on GaN are 2.3 eV for holes and 0.1 for electrons, against a measured 1.2 and 2.8 (Supardan and colleagues, 2019)."], "quench_ps": 14.4, "partly_crystallised": false, "density_g_cm3": 8.457, "optical_permittivity_zz": 3.709, "gap_ev": {"r2scan": 3.943, "hse06": 4.896, "dielectric_dependent_pbe0": 5.803, "dielectric_dependent_pbe0_with_vibrations": 5.457}, "cations": {"Ba": {"anions_around": 5.75, "median_bond_angstrom": 2.755}, "Tm": {"anions_around": 6.028, "median_bond_angstrom": 2.222}}, "largest_force_left_ev_angstrom": 0.017, "structure_from_learned_potential": {"lattice_angstrom": [[11.458, 0.0, 0.0], [0.0, 11.458, 0.0], [0.0, 0.0, 11.458]], "sites_fractional": [["O", 0.9083, 0.7859, 0.9018], ["Tm", 0.7153, 0.2917, 0.3571], ["Tm", 0.2602, 0.0388, 0.3351], ["Tm", 0.9395, 0.4004, 0.9366], ["O", 0.5628, 0.9523, 0.1711], ["O", 0.0644, 0.0616, 0.143], ["Tm", 0.027, 0.1324, 0.8166], ["Tm", 0.1939, 0.1638, 0.0524], ["Tm", 0.3886, 0.8784, 0.5549], ["Tm", 0.7581, 0.159, 0.6088], ["O", 0.3268, 0.7028, 0.4754], ["O", 0.9061, 0.0338, 0.9126], ["Tm", 0.5135, 0.1114, 0.0738], ["Tm", 0.2089, 0.5585, 0.5116], ["O", 0.549, 0.5315, 0.6232], ["O", 0.0482, 0.4282, 0.7856], ["O", 0.8592, 0.2489, 0.765], ["O", 0.7564, 0.4472, 0.2463], ["Tm", 0.5908, 0.035, 0.3419], ["O", 0.2936, 0.2897, 0.1547], ["Tm", 0.486, 0.2365, 0.5686], ["Ba", 0.1941, 0.6288, 0.1078], ["O", 0.7069, 0.7048, 0.1049], ["O", 0.8743, 0.945, 0.1373], ["O", 0.7965, 0.2905, 0.008], ["Tm", 0.5482, 0.9441, 0.7746], ["O", 0.0727, 0.6914, 0.5607], ["O", 0.838, 0.2881, 0.4981], ["O", 0.0715, 0.4218, 0.5064], ["Tm", 0.6652, 0.6885, 0.597], ["O", 0.0046, 0.9057, 0.4099], ["O", 0.3123, 0.4286, 0.4219], ["Tm", 0.7074, 0.898, 0.0731], ["O", 0.7561, 0.4876, 0.9179], ["O", 0.092, 0.6077, 0.3472], ["O", 0.3055, 0.5075, 0.9308], ["Tm", 0.9456, 0.0419, 0.2914], ["O", 0.354, 0.1881, 0.4154], ["O", 0.8345, 0.508, 0.6207], ["O", 0.6998, 0.0498, 0.7539], ["Tm", 0.423, 0.3223, 0.2934], ["Tm", 0.9537, 0.3528, 0.6346], ["O", 0.8574, 0.2013, 0.2482], ["Tm", 0.0589, 0.0225, 0.5601], ["O", 0.0151, 0.4966, 0.0671], ["Ba", 0.0897, 0.7167, 0.7747], ["O", 0.6733, 0.8524, 0.8923], ["O", 0.2912, 0.2633, 0.905], ["Ba", 0.0046, 0.3898, 0.2539], ["O", 0.6568, 0.6385, 0.7777], ["O", 0.0877, 0.195, 0.6437], ["Tm", 0.6703, 0.4082, 0.0762], ["O", 0.0331, 0.9541, 0.7321], ["O", 0.393, 0.7727, 0.0422], ["O", 0.445, 0.0623, 0.6472], ["O", 0.5501, 0.3742, 0.425], ["O", 0.2667, 0.5534, 0.6843], ["O", 0.3171, 0.2812, 0.6587], ["Tm", 0.2311, 0.4085, 0.7883], ["O", 0.8202, 0.782, 0.6357], ["O", 0.1054, 0.1388, 0.3959], ["O", 0.3541, 0.8642, 0.7702], ["O", 0.1856, 0.0534, 0.8965], ["O", 0.5665, 0.1979, 0.2405], ["Tm", 0.2043, 0.2728, 0.5014], ["Tm", 0.8431, 0.917, 0.7661], ["Tm", 0.9483, 0.5875, 0.487], ["Tm", 0.0084, 0.9101, 0.0112], ["O", 0.1532, 0.8029, 0.9773], ["Tm", 0.8752, 0.1399, 0.0684], ["Tm", 0.6925, 0.2012, 0.8698], ["O", 0.2289, 0.8548, 0.258], ["Tm", 0.6898, 0.46, 0.7289], ["O", 0.2203, 0.9441, 0.5013], ["Tm", 0.3268, 0.1263, 0.7821], ["O", 0.6202, 0.2822, 0.7045], ["Tm", 0.405, 0.857, 0.2023], ["Tm", 0.7574, 0.6803, 0.9236], ["O", 0.6301, 0.1548, 0.4773], ["Tm", 0.8385, 0.8639, 0.4693], ["O", 0.8348, 0.6905, 0.3912], ["O", 0.3355, 0.0284, 0.1294], ["O", 0.4324, 0.9438, 0.3797], ["O", 0.5935, 0.6599, 0.4057], ["O", 0.5529, 0.2881, 0.9778], ["O", 0.6899, 0.0812, 0.0183], ["Tm", 0.3904, 0.3761, 0.021], ["O", 0.7604, 0.9705, 0.3477], ["O", 0.5558, 0.8284, 0.6237], ["O", 0.4992, 0.4461, 0.1585], ["Tm", 0.4704, 0.5412, 0.4642], ["Tm", 0.7132, 0.627, 0.2729], ["Ba", 0.4315, 0.6535, 0.8108], ["O", 0.0299, 0.2377, 0.9808], ["Tm", 0.1491, 0.7838, 0.4041], ["O", 0.4493, 0.0485, 0.9029], ["O", 0.8697, 0.0172, 0.5792], ["Tm", 0.3057, 0.9044, 0.9477]]}, "structure_after_r2scan": {"lattice_angstrom": [[11.531, -0.252, -0.229], [-0.252, 11.475, -0.265], [-0.229, -0.265, 11.233]], "sites_fractional": [["O", 0.9237, 0.7952, 0.9327], ["Tm", 0.7169, 0.2867, 0.362], ["Tm", 0.2597, 0.0352, 0.2884], ["Tm", 0.9296, 0.388, 0.899], ["O", 0.5188, 0.9562, 0.1289], ["O", 0.0968, 0.0757, 0.1625], ["Tm", 0.0211, 0.1298, 0.8163], ["Tm", 0.2003, 0.1921, 0.0448], ["Tm", 0.3784, 0.8764, 0.5587], ["Tm", 0.761, 0.1166, 0.6073], ["O", 0.3055, 0.6968, 0.4418], ["O", 0.9222, 0.0293, 0.935], ["Tm", 0.5119, 0.1355, 0.0696], ["Tm", 0.1931, 0.5458, 0.4903], ["O", 0.5886, 0.5547, 0.6491], ["O", 0.0717, 0.4077, 0.7755], ["O", 0.8707, 0.2412, 0.7607], ["O", 0.7702, 0.4554, 0.2765], ["Tm", 0.5598, 0.0199, 0.3178], ["O", 0.299, 0.3317, 0.154], ["Tm", 0.4908, 0.2049, 0.5599], ["Ba", 0.1678, 0.6301, 0.0779], ["O", 0.7028, 0.6311, 0.086], ["O", 0.8706, 0.9656, 0.1663], ["O", 0.799, 0.3019, 0.0121], ["Tm", 0.5441, 0.9457, 0.793], ["O", 0.0685, 0.6727, 0.5577], ["O", 0.7988, 0.2929, 0.5316], ["O", 0.0773, 0.3902, 0.4768], ["Tm", 0.6711, 0.7214, 0.5947], ["O", 0.9955, 0.8924, 0.3873], ["O", 0.315, 0.4205, 0.4182], ["Tm", 0.6919, 0.9049, 0.09], ["O", 0.7466, 0.4644, 0.8631], ["O", 0.0678, 0.6001, 0.3301], ["O", 0.3156, 0.5285, 0.9212], ["Tm", 0.9701, 0.0722, 0.3059], ["O", 0.3646, 0.1796, 0.3966], ["O", 0.8773, 0.4952, 0.6209], ["O", 0.7078, 0.046, 0.7752], ["Tm", 0.4326, 0.332, 0.3002], ["Tm", 0.9699, 0.3331, 0.6171], ["O", 0.8677, 0.2167, 0.26], ["Tm", 0.056, 0.013, 0.5532], ["O", 0.9473, 0.5382, 0.0155], ["Ba", 0.1262, 0.7899, 0.7637], ["O", 0.6593, 0.8432, 0.91], ["O", 0.3082, 0.2852, 0.9077], ["Ba", 0.9886, 0.4093, 0.2158], ["O", 0.777, 0.711, 0.7481], ["O", 0.0979, 0.1846, 0.6398], ["Tm", 0.6903, 0.4343, 0.0711], ["O", 0.9832, 0.9639, 0.7144], ["O", 0.3846, 0.7227, 0.1105], ["O", 0.4314, 0.0399, 0.647], ["O", 0.5537, 0.3704, 0.4589], ["O", 0.31, 0.538, 0.6455], ["O", 0.3353, 0.2725, 0.6529], ["Tm", 0.2538, 0.4147, 0.7753], ["O", 0.7488, 0.8978, 0.5892], ["O", 0.134, 0.1104, 0.4045], ["O", 0.3828, 0.8632, 0.857], ["O", 0.185, 0.0744, 0.8846], ["O", 0.5678, 0.2035, 0.247], ["Tm", 0.2183, 0.2614, 0.4941], ["Tm", 0.8231, 0.8952, 0.7971], ["Tm", 0.9261, 0.5824, 0.4733], ["Tm", 0.0175, 0.9197, 0.0467], ["O", 0.1657, 0.8243, 0.9976], ["Tm", 0.8662, 0.148, 0.0725], ["Tm", 0.6715, 0.2103, 0.869], ["O", 0.2303, 0.8476, 0.2564], ["Tm", 0.7115, 0.425, 0.67], ["O", 0.1964, 0.8951, 0.5606], ["Tm", 0.3315, 0.135, 0.7874], ["O", 0.622, 0.2577, 0.6936], ["Tm", 0.4046, 0.757, 0.295], ["Tm", 0.8111, 0.6465, 0.9282], ["O", 0.631, 0.1204, 0.4666], ["Tm", 0.8116, 0.8796, 0.4168], ["O", 0.7853, 0.6892, 0.4312], ["O", 0.332, 0.0757, 0.1183], ["O", 0.4171, 0.9302, 0.3842], ["O", 0.5348, 0.6548, 0.3997], ["O", 0.5566, 0.3171, 0.9918], ["O", 0.69, 0.086, 0.0347], ["Tm", 0.4037, 0.4135, 0.0318], ["O", 0.6683, 0.8736, 0.2902], ["O", 0.5148, 0.7984, 0.6556], ["O", 0.5324, 0.4682, 0.1878], ["Tm", 0.4554, 0.5307, 0.5169], ["Tm", 0.6646, 0.6099, 0.2764], ["Ba", 0.4863, 0.6635, 0.8468], ["O", 0.0273, 0.2553, 0.9941], ["Tm", 0.1316, 0.7772, 0.3997], ["O", 0.4926, 0.1076, 0.8792], ["O", 0.8857, 0.0629, 0.477], ["Tm", 0.3412, 0.8857, 0.0365]]}, "run_times": ["r²SCAN and HSE06 on the channel's crystal in our DFT code (8 atoms): 8 s on 16 vCPUs (Intel Xeon).", "melt, quench and vibrations of the glass with PET-MAD, 6 runs (98 atoms): 1,372 to 1,481 s each on 4 vCPUs (AMD EPYC).", "r²SCAN relaxation of the glass in our DFT code, 6 runs (98 atoms): 196 to 450 s each on 16 vCPUs (AMD EPYC).", "levels of the glass in our DFT code, once with HSE06 and twice with dielectric-dependent PBE0, 6 runs (98 atoms): 214 to 361 s each on 16 vCPUs (AMD EPYC).", "melt and quench of the insulator on the channel with PET-MAD, 10 runs (273 atoms): 644 to 1,509 s each on 16 vCPUs (AMD EPYC, Intel Xeon).", "r²SCAN relaxation of the stack in our DFT code, 10 runs (369 atoms): 241 to 536 s each on 16 vCPUs (AMD EPYC)."]}